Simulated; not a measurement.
{"formula": "TiFe", "space_group": "Pm-3m", "property": "sound speeds, the Debye temperature, and rough estimates of the thermal conductivity", "method": {"name": "Christoffel's equation for sound, starting from the crystal as relaxed in rev-vdW-DF2", "program": "VASP 6.6.1", "run_in": "rev-vdW-DF2", "by_quantity": ["Debye temperature, longitudinal speed of sound, transverse speed of sound: rev-vdW-DF2, from the elastic constants"], "in_general": "The elastic constants, from strained cells in the ground state's own method, give the speeds and the Debye temperature. Cahill's model gives the conductivity of a glass, and Slack's formula a rough one for the crystal, with no scattering calculated and the anharmonicity guessed from Poisson's ratio. In our test on 51 measured crystals, with r²SCAN's elastic constants, Slack's was typically off by a factor of 2.6, either way. The ground state's own program gives the stresses. Our own scripts fit the elastic constants to them, and apply the published formulas."}, "values": {"longitudinal_sound_speed_of_a_polycrystal_in_km/s": 7.01, "shear_sound_speed_of_a_polycrystal_in_km/s": 3.82, "Debye_mean_of_the_sound_speeds_in_km/s": 4.21, "highest_sound_speed_in_any_direction_in_km/s": 7.67, "lowest_sound_speed_in_any_direction_in_km/s": 3.33, "acoustic_impedance_of_a_polycrystal_in_MRayl": 47.9, "Debye_temperature_from_the_elastic_constants_in_K": 539, "least_lattice_thermal_conductivity_at_300_K_by_Cahill's_model_in_W/(m_K)": 1.22, "lattice_thermal_conductivity_at_300_K_by_Slack's_formula_in_W/(m_K)": null}, "structure": {"cell": {"a": 2.933}, "sites": [["Ti", "1a", 0, 0, 0], ["Fe", "1b", 0.5, 0.5, 0.5]], "relaxed_in": "rev-vdW-DF2", "starting_structure": "a measured one from the Crystallography Open Database"}, "notes_on_the_results": {"notes": ["Sound, from the elastic constants by VASP's rev-vdW-DF2: in a polycrystal 7.01 km/s lengthwise and 3.82 in shear, from a bulk modulus of 203 GPa, a shear modulus of 99.4 GPa and a density of 6.83 g/cm³. Its acoustic impedance is 47.9 MRayl.", "The three waves' speeds in km/s are 7.67, 3.33 and 3.33 along a. Over all directions they range from 3.33 to 7.67.", "Debye temperature: 539 K, from a mean speed of 4.21 km/s, which is over the single crystal's directions and weights the slowest waves most.", "Cahill's model gives 1.22 W/(m K) at 300 K for the conductivity that its lattice would have as a glass, which is roughly the least that it could have.", "In rev-vdW-DF2 it is a metal, whose electrons carry and scatter heat, so Slack's estimate is left out."]}, "run_times": {"this_calculation": ["The learned potential PET-OMat, finite-difference Hessian to precondition DFT's relaxation, 2 runs (2 atoms): 1 s each on 4 vCPUs (Intel Xeon).", "VASP, rev-vdW-DF2 relaxation in a fixed cell for the elastic constants, 2 runs (2 atoms, 28×28×28 k-mesh, 1 step): 3.6 to 5.3 min each on 16 vCPUs (AMD EPYC).", "Together these used 2.4 vCPU-hours."]}}